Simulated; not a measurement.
{"formula": "YCuW2O8", "space_group": "P-1", "property": "point defect", "of": {"defect": "interstitial H"}, "method": {"name": "r²SCAN supercell at one k-point, searched from several starting structures in PBEsol, corrected for its size, and set against HSE06's band edges", "program": "VASP 6.6.1, with our DFT code for the band edges and the permittivity, and pydefect 0.10.1 for the correction"}, "notes": ["Charges from +1 to −1 were calculated, in a supercell of 72 atoms whose images lie 10.0 Å apart. There, at one mean-value k-point, away from Γ, VASP relaxed twelve defect structures with PBEsol, and then, with r²SCAN, the best at each charge that the defect held. A relaxation stops, often at its first step in the second functional, once it is predicted to gain under 4 meV more in the first or 8 meV in the second, and that gain is counted. One that runs out of steps may have up to 50 meV left. The size correction (after Kumagai and Oba) uses a static permittivity of 12 to 23 by axis.", "The remaining notes are on the crystal's structure and ground state.", "A real form can lie above another if it is made at high pressure or temperature. DFT can also misrank two forms, as r²SCAN puts rutile above anatase, and hcp Co above bcc.", "r²SCAN binds monovalent Cu in oxides too weakly against divalent Cu and the metal, by about 0.1 eV for each Cu atom in our test against measurement. So it makes Cu₂O unstable against CuO and Cu, though the real one is stable.", "r²SCAN puts Cu's and Ag's filled d levels too high, so such a compound's gap is typically 0.8 to 1.5 eV too narrow, and can close."], "caution": "Some of these results are doubtful; see the notes after them.", "structure": {"cell": {"a": 4.999, "b": 6.013, "c": 6.038, "alpha": 109.62, "beta": 91.91, "gamma": 113.13}, "sites": [["Y", "1a", 0, 0, 0], ["Cu", "1f", 0.5, 0, 0.5], ["W", "2i", 0.2439, 0.4799, 0.6714], ["O", "2i", 0.007, 0.255, 0.7868], ["O", "2i", 0.0323, 0.6935, 0.6685], ["O", "2i", 0.457, 0.2958, 0.5242], ["O", "2i", 0.4906, 0.2662, 0.0717]], "relaxed_in": "r²SCAN", "starting_structure": "a calculated one from the Materials Project"}, "values": {"host_band_gap_eV": 2.36, "stable_charges": [1, 0, -1], "transition_levels": [{"charges": "+1/0", "above_valence_band_eV": 1.54, "below_conduction_band_eV": 0.82}, {"charges": "0/-1", "above_valence_band_eV": 1.7, "below_conduction_band_eV": 0.66}], "formation_energy_with_fermi_level_at_valence_band_top_eV": {"+1": -0.07, "0": 1.47, "-1": 3.17}, "formation_energy_with_fermi_level_in_mid_gap_eV": 1.11, "growth_for_these_energies": {"favours_the_defect": "most", "chemical_potentials_from_elements_at_0_K_eV": {"H": -0.8}, "in_equilibrium_with": ["the phases into which the crystal would decompose, in its place", "elemental Cu", "solid CuO from the Materials Project", "solid H₂O from the Materials Project"]}, "unpaired_electrons": {"+1": 0, "0": 1, "-1": 0}, "capture_of_a_carrier": {"charge_before": 0, "captures": "hole", "zero_phonon_line_eV": 1.54, "relaxation_energy_eV": 0.67, "mean_phonon_energy_meV": 67, "huang_rhys_factor": 10.0, "classical_barrier_to_nonradiative_capture_eV": 0.28, "emission_peak_if_radiative_eV": 0.87, "emission_width_at_300_K_eV": 0.54}}, "ground_state": {"method": "r²SCAN", "program": "our DFT code", "energy_above_hull_meV_per_atom": 21, "magnetic_order": "none"}, "notes_on_the_results": {"notes": ["Aligned by the mean electrostatic potential, HSE06's valence-band top lies 0.74 eV below r²SCAN's, and its conduction-band bottom 0.34 eV above r²SCAN's, whose gap is 1.28 eV with the supercell's settings. These values leave out spin–orbit coupling, which narrows the ground state's gap by 0.03 eV. Unless it is said below, a deep level stays put while those edges move, so its depth changes by that edge's shift.", "At a charge of +1, it has 1 O at 0.98 Å. At a charge of 0, with one unpaired electron and 73% of the atoms' spin on one W, it has 1 O at 0.98 Å. At a charge of −1, it has 1 W at 1.71 Å and 1 Y at 2.34 Å, and one O atom has moved 0.8 Å away from it.", "These energies put the crystal 21 meV per atom above its competing phases of other formulas, which is within the functional's error, so it is taken as level with them, which narrows the chemical potentials' range or fixes them. From H₂ gas at 1000 K and 1 bar, whatever else that would form, H⁺ costs −0.16 eV with the Fermi level at the valence-band top.", "At a charge of 0 the defect can capture a hole from the valence-band top, which frees 1.54 eV. The atoms then move, by 2.7 amu^½ Å in mass-weighted distance, and give 0.67 eV to phonons, so the emission peaks at 0.87 eV. Of that relaxation, 0.22 eV is the correction for the cell's size, mostly for the ions' polarisation beyond it. The motion and its forces are only those within the cell. By the forces that set off that motion, the phonons' mean energy is 67 meV, and so the Huang–Rhys factor is 10. That makes the band 0.50 eV wide at half its height in the cold, and 0.54 eV at 300 K. The two states' parabolas cross 0.28 eV up, which is the classical barrier to capture without light. Any error in HSE06's gap passes into these energies. Stiff modes rule the phonons' mean energy, so the Huang–Rhys factor is a lower bound. The hole is taken from its band's edge, though by this method it first traps itself in this crystal, by 0.26 eV, which would lower the zero-phonon line by as much. In our tests in GaN, this method's emission peaks were 0.15 to 0.9 eV too low.", "H₂ and O₂ are taken as no richer than at 1000 K and 1 bar, and all else is at 0 K. Steam and hydrogen's other gaseous compounds are counted only as solids at 0 K, so in a crystal that hydrogen reduces easily the true formation energy is higher. With the Fermi level less than 0.07 eV above the valence-band top its energy is below zero, so it would form until it had pushed the Fermi level back.", "The charge 0 is stable by only 0.08 eV, which is within this method's error, so it may not be stable at all. Only its likeliest places were calculated, so a lower one may have been missed. Only the nearest neighbours are listed, so longer bonds may be left out.", "The remaining notes are on the crystal's structure and ground state.", "Another structure of this formula, a measured one (COD 2002699) in space group P2/c, lies 6 meV per atom below the crystal."], "on_the_method": {"known_error": "This sort of defect wasn't checked systematically, but donors' levels deeper than 0.1 eV were 0.4 eV from measured ones on average, and anion vacancies' 0.6 eV; formation energies were 0.5 eV off for Schottky and Frenkel pairs, nearly all in halides, and a like calculation of neutral oxygen vacancies was 0.8 eV off."}}, "run_times": {"this_property": ["Our DFT code, r²SCAN single point (12 atoms, 64 k-points): 11 s on 4 vCPUs (Intel Xeon).", "Our DFT code, HSE06 single point with band energies (12 atoms, 120 k-points, bands at 4 k-points): 2.4 min on 16 vCPUs (Intel Xeon).", "Our DFT code, r²SCAN single point with band energies (12 atoms, 150 k-points, bands at 4 k-points): 19 s on 4 vCPUs (Intel Xeon).", "Our DFT code, r²SCAN DFPT Γ-point phonons, permittivity and Born charges with their ground state (12 atoms, 120 k-points, further k-points of its own for the field's response): 53 s on 16 vCPUs (AMD EPYC).", "pydefect, finite-size charge corrections, 14 runs: 2 to 4 s each on 4 vCPUs, summing to 35 s.", "Its runs, timed or not, include those on the perfect crystal, and any on an element, but not those behind its hull of competing phases."]}}